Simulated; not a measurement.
{"formula": "KCuS", "space_group": "Pnma", "property": "point defect", "of": {"defect": "Mn on Cu's site"}, "method": {"name": "r²SCAN+rVV10 supercell at one k-point, searched from several starting structures in PBEsol, corrected for its size, and set against HSE06's band edges", "program": "VASP 6.6.1, with our DFT code for the band edges and the permittivity, and pydefect 0.10.1 for the correction", "known_error": "Twenty-nine levels of Ti to Cu, nearly all in tetrahedral semiconductors, were 0.2 eV from measured ones on average, but both in gaps of over 3.5 eV were 0.8 too high; formation energies were 0.5 eV off for Schottky and Frenkel pairs, nearly all in halides, and a like calculation of neutral oxygen vacancies was 0.8 eV off."}, "notes": ["Charges from +4 to −2 were calculated, in a supercell of 48 atoms whose images lie 12.1 Å apart. There, at one mean-value k-point, away from Γ, VASP relaxed 35 defect structures with PBEsol, and then, with r²SCAN+rVV10, the best at each charge that the defect held. A relaxation stops, often at its first step in the second functional, once it is predicted to gain under 4 meV more in the first or 8 meV in the second, and that gain is counted. One that runs out of steps may have up to 50 meV left. The size correction (after Kumagai and Oba) uses a static permittivity of 5.1 to 6.7 by axis.", "Where Mn has a partly filled d or f shell, its levels are less sure, since r²SCAN misplaces such a shell.", "The remaining notes are on the crystal's structure and ground state.", "A real form can lie above another if it is made at high pressure or temperature. DFT can also misrank two forms, as r²SCAN puts rutile above anatase, and hcp Co above bcc.", "r²SCAN+rVV10 puts Cu's and Ag's filled d levels too high, so such a compound's gap is typically 0.6 to 1.1 eV too narrow, and can close."], "caution": "Some of these results are doubtful; see the notes after them.", "structure": {"cell": {"a": 10.629, "b": 5.224, "c": 6.179}, "sites": [["K", "4c", 0.1556, 0.25, 0.4791], ["Cu", "4a", 0, 0, 0], ["S", "4c", 0.4114, 0.25, 0.7278]], "relaxed_in": "r²SCAN+rVV10", "starting_structure": "a calculated one from the Materials Project"}, "values": {"host_band_gap_eV": 2.94, "stable_charges": [1, 0], "transition_levels": [{"charges": "+1/0", "above_valence_band_eV": 1.21, "below_conduction_band_eV": 1.73}], "formation_energy_with_fermi_level_at_valence_band_top_eV": {"+1": 0.78, "0": 1.99}, "formation_energy_with_fermi_level_in_mid_gap_eV": 1.99, "growth_for_these_energies": {"favours_the_defect": "most", "chemical_potentials_from_elements_at_0_K_eV": {"Mn": -1.61, "Cu": 0.0}, "in_equilibrium_with": ["the phases into which the crystal would decompose, in its place", "elemental Cu", "solid K₃CuS₂ (structure by analogy)", "solid K₆MnS₄ from the Materials Project"]}, "unpaired_electrons": {"+1": 5, "0": 4}, "capture_of_a_carrier": {"charge_before": 1, "captures": "electron", "zero_phonon_line_eV": 1.73, "relaxation_energy_eV": 0.3, "mean_phonon_energy_meV": 20, "huang_rhys_factor": null, "classical_barrier_to_nonradiative_capture_eV": null, "emission_peak_if_radiative_eV": 1.43, "emission_width_at_300_K_eV": 0.3}}, "ground_state": {"method": "r²SCAN+rVV10", "program": "our DFT code", "energy_above_hull_meV_per_atom": 24, "magnetic_order": "none"}, "notes_on_the_results": {"notes": ["Aligned by the mean electrostatic potential, HSE06's valence-band top lies 0.70 eV below r²SCAN+rVV10's, and its conduction-band bottom 0.34 eV above r²SCAN+rVV10's, whose gap is 1.90 eV with the supercell's settings. Unless it is said below, a deep level stays put while those edges move, so its depth changes by that edge's shift.", "At a charge of +1, with five unpaired electrons and 93% of the atoms' spin on one Mn, it has 2 S at 2.26 Å and 2 Cu at 2.61 Å, where Cu had 2 S at 2.14 Å and 2 Cu at 2.61 Å. At a charge of 0, with four unpaired electrons and 99% of the atoms' spin on one Mn, it has 2 S at 2.21 Å and 2 Cu at 2.61 Å, where Cu had 2 S at 2.14 Å and 2 Cu at 2.61 Å.", "These energies put the crystal 24 meV per atom above its competing phases of other formulas, which is within the functional's error, so it is taken as level with them, which narrows the chemical potentials' range or fixes them.", "At a charge of +1 the defect can capture an electron from the conduction-band bottom, which frees 1.73 eV. The atoms then move, by 3.2 amu^½ Å in mass-weighted distance, and give 0.30 eV to phonons, so the emission peaks at 1.43 eV. Of that relaxation, 0.18 eV is the correction for the cell's size, mostly for the ions' polarisation beyond it. The motion and its forces are only those within the cell. By the forces that set off that motion, the phonons' mean energy is 20 meV. That makes the band 0.18 eV wide at half its height in the cold, and 0.30 eV at 300 K. The classical barrier to capture and the Huang–Rhys factor are too sensitive to the small forces that were left on the initial structure to be given. Any error in HSE06's gap passes into these energies. Stiff modes rule the phonons' mean energy, so a Huang–Rhys factor made from it would be a lower bound. This isn't the light of a transition within Mn's own d or f shells, which wasn't calculated. In our tests in GaN, this method's emission peaks were 0.15 to 0.9 eV too low.", "These numbers aren't settled, and are only for information. With the Fermi level at the valence-band top, the formation energy came out at 11.82 eV at a charge of −2.", "With the Fermi level at the valence-band top, the formation energy is 3.98 eV at a charge of +2. By these runs that charge is never stable, and in a larger cell the defect may not keep it.", "Elemental Mn is taken as antiferromagnetic, body-centred cubic δ-Mn. That came out below α-Mn, the real form at room temperature, in the collinear magnetic orders that we calculated.", "Only the nearest neighbours are listed, so longer bonds may be left out. HSE06 often makes so wide a gap too narrow, by a few tenths of an eV or, in the widest, by over 2 eV, so levels may lie further from one edge or both than is given, and one just inside the true gap may be missed. The edges' error also passes into the formation energies of charged states, and of those with a shallow or localised carrier.", "The remaining notes are on the crystal's structure and ground state.", "Another structure of this formula, one from Alexandria in space group Cmcm, lies 12 meV per atom below the crystal."]}, "run_times": {"this_property": ["Our DFT code, r²SCAN single point, 2 runs (12 atoms): 11 s (36 k-points) and 14 s (108 k-points) on 4 vCPUs (AMD EPYC).", "Our DFT code, r²SCAN single point with band energies (12 atoms, 36 k-points, bands at 67 k-points): 7 s on 16 vCPUs (AMD EPYC).", "Our DFT code, r²SCAN single point with band energies (12 atoms, 36 k-points, bands at 15 k-points): 12 s on 4 vCPUs (AMD EPYC).", "Our DFT code, HSE06 single point with band energies (12 atoms, 32 k-points, bands at 1 k-point): 89 s on 16 vCPUs (AMD EPYC).", "Our DFT code, r²SCAN single point with band energies (12 atoms, 64 k-points, bands at 4 k-points): 13 s on 4 vCPUs (AMD EPYC).", "Our DFT code, r²SCAN DFPT Γ-point phonons, permittivity and Born charges with their ground state (12 atoms, 48 k-points, further k-points of its own for the field's response): 76 s on 16 vCPUs (AMD EPYC).", "pydefect, finite-size charge corrections, 36 runs: 2 to 3 s each on 4 vCPUs, summing to 77 s.", "Its runs, timed or not, include those on the perfect crystal, and any on an element, but not those behind its hull of competing phases."]}}